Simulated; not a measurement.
{"formula": "NaLiGeSe3", "space_group": "Cmcm", "property": "effective masses", "method": {"name": "r²SCAN+rVV10 without spin–orbit coupling or phonons, as the bare bands' conductivity masses, averaged over each edge's carriers at 300 K", "program": "The DFT code and BoltzTraP2 26.3.1"}, "notes": ["A carrier's mass is the harmonic mean over directions.", "The distance to the next band is the least at one k-point, among the states within 0.1 eV of the edge.", "Coordinates of k are in the reciprocal axes of the conventional cell."], "caution": "Some of these results are doubtful; see the notes after them.", "values": {"electron_mass_mₑ": 0.25, "electron_masses_by_direction_mₑ": {"along a": 0.13, "along c": 0.46, "along b": 0.51}, "electron_density_of_states_mass_mₑ": 0.28, "effective_density_of_conduction_states_at_300_K_per_cm3": 3.8e+18, "conduction_bottom_at": "Γ", "distance_to_the_next_conduction_band_eV": 0.54, "hole_mass_mₑ": 0.69, "hole_masses_by_direction_mₑ": {"along a": 0.29, "along c": 1.7, "along b": 3.0}, "hole_density_of_states_mass_mₑ": 1.1, "effective_density_of_valence_states_at_300_K_per_cm3": 2.8e+19, "valence_top_at": "zone-boundary point k = (0, 1, 0)", "distance_to_the_next_valence_band_eV": 0.18}, "structure": {"cell": {"a": 3.807, "b": 13.546, "c": 10.833}, "sites": [["Na", "4c", 0, 0.2421, 0.25], ["Li", "4a", 0, 0, 0], ["Ge", "4c", 0, 0.5414, 0.25], ["Se", "4c", 0, 0.9241, 0.25], ["Se", "8f", 0, 0.3654, 0.5739]], "relaxed_in": "r²SCAN+rVV10", "starting_structure": "a calculated one from the Alexandria database"}, "ground_state": {"method": "r²SCAN+rVV10", "program": "dft", "energy_above_hull_meV_per_atom": 53, "magnetic_order": "none"}, "notes_on_the_results": {"notes": ["The gap of these bands, 0.34 eV, is well under HSE06's with spin–orbit coupling, 0.86, so a light band's mass is probably too light.", "The remaining notes are on the crystal's structure and ground state.", "In r²SCAN+rVV10, a gap as narrow as this crystal's is often half the real one, or less."], "on_the_method": {"known_error": "These bands' gap is far from HSE06's, which our tests don't cover, and a light band's mass can then be off by a factor of two or more."}}, "run_times": {"this_property": ["r²SCAN+rVV10 single point with band energies, 6 runs (12 atoms, 96 k-points): from 12 s (bands at 96 k-points) to 26 s (bands at 249 k-points) on 16 vCPUs (Intel Xeon), summing to 1.7 min.", "BoltzTraP2, band interpolation and Boltzmann transport (12 atoms, 5 bands, 615 irreducible k-points): 14 s on 4 vCPUs (Intel Xeon).", "Together these used 29 vCPU-minutes."]}}